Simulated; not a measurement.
{"formula": "C16H13ClO3S", "space_group": "P-1", "property": "band gap", "method": {"name": "HSE06, without phonons or spin–orbit coupling, but for the values that name the coupling", "program": "dft", "known_error": ""}, "notes": ["Coordinates of k are in the reciprocal axes of the conventional cell."], "structure": {"cell": {"a": 8.018, "b": 8.811, "c": 10.494, "alpha": 83.82, "beta": 81.89, "gamma": 71.44}, "sites": [["C", "2i", 0.0094, 0.3525, 0.3183], ["C", "2i", 0.0831, 0.6913, 0.5588], ["C", "2i", 0.0942, 0.5286, 0.1803], ["C", "2i", 0.1068, 0.2696, 0.2154], ["C", "2i", 0.1174, 0.6704, 0.1245], ["C", "2i", 0.1641, 0.3821, 0.1233], ["C", "2i", 0.2164, 0.6618, 0.0043], ["C", "2i", 0.2607, 0.3771, 0.0014], ["C", "2i", 0.2874, 0.518, 0.9419], ["C", "2i", 0.2898, 0.128, 0.6621], ["C", "2i", 0.3146, 0.0331, 0.7768], ["C", "2i", 0.3779, 0.9877, 0.2542], ["C", "2i", 0.3987, 0.8931, 0.3692], ["C", "2i", 0.3923, 0.5177, 0.8116], ["C", "2i", 0.4328, 0.1662, 0.5919], ["C", "2i", 0.4802, 0.9762, 0.8206], ["H", "2i", 0.0403, 0.8206, 0.5383], ["H", "2i", 0.058, 0.6317, 0.4808], ["H", "2i", 0.0619, 0.7821, 0.171], ["H", "2i", 0.1604, 0.1725, 0.6287], ["H", "2i", 0.2263, 0.6503, 0.5633], ["H", "2i", 0.2026, 0.006, 0.8331], ["H", "2i", 0.2374, 0.7708, 0.957], ["H", "2i", 0.2867, 0.8663, 0.4256], ["H", "2i", 0.3107, 0.2666, 0.9523], ["H", "2i", 0.354, 0.6367, 0.7616], ["H", "2i", 0.3736, 0.4318, 0.7516], ["H", "2i", 0.4659, 0.5155, 0.1795], ["H", "2i", 0.4978, 0.9048, 0.9112], ["O", "2i", -0.0009, 0.5101, 0.2978], ["O", "2i", 0.0462, 0.0008, 0.2946], ["O", "2i", 0.1803, 0.0367, 0.0682], ["S", "2i", 0.1637, 0.0648, 0.203], ["Cl", "2i", 0.4015, 0.2915, 0.4519]], "relaxed_in": "r²SCAN+rVV10", "starting_structure": "a measured one from the Crystallography Open Database"}, "values": {"band_gap_eV": 3.95, "gap_type": "indirect, but nearly direct", "valence_top_at": "zone-boundary point k = (0.5, 0, 0)", "conduction_bottom_at": "Γ", "least_direct_gap_eV": 3.97, "least_direct_gap_at": "zone-boundary point k = (0.5, 0.5, 0)", "band_gap_with_spin_orbit_eV": 3.95}, "ground_state": {"method": "r²SCAN+rVV10", "program": "dft", "energy_above_hull_meV_per_atom": 230, "band_gap_eV": 3.21, "magnetic_order": "none"}, "notes_on_the_results": {"notes": ["Spin–orbit coupling doesn't change the gap in r²SCAN on this structure, and so is taken not to change HSE06's."]}, "run_times": {"this_property": ["HSE06 single point with band energies (68 atoms, 12 k-points, bands at 6 k-points): 51 s on 32 vCPUs (Intel Xeon).", "r²SCAN single point, 2 runs (68 atoms): 17 s (18 k-points) and 29 s (60 k-points) on 16 vCPUs (Intel Xeon).", "r²SCAN single point with band energies, 3 runs (68 atoms, 18 k-points): from 28 s (bands at 15 k-points) to 51 s (bands at 53 k-points) on 16 vCPUs (Intel Xeon), summing to 1.9 min.", "r²SCAN+SOC single point with band energies (68 atoms, 18 k-points, with a search for the band edges over many further k-points): 40 s on 16 vCPUs (Intel Xeon).", "Together these used 81 vCPU-minutes.", "Of these, the runs added for a study of the band edges with spin–orbit coupling (methods run: r²SCAN, r²SCAN+SOC) used 54 vCPU-minutes.", "A calculation may also rest on runs that weren't added for it."]}}